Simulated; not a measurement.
{"formula": "NaAlGe", "space_group": "P4/nmm", "property": "the elastic constants, and the bulk, shear and Young's moduli, in a hybrid", "method": {"name": "small strains in a hybrid, starting from the crystal as relaxed in r²SCANh", "program": "dft", "run_in": "r²SCANh", "as_run": ["The DFT code strained the relaxed crystal in r²SCANh. Its stresses are corrected for a coarse k-mesh by runs of r²SCAN. r²SCAN has next to no gap there, so a second coarse mesh checks that correction. With unscreened exchange a metal's shear constants may be further off."], "in_general": "The crystal is strained slightly along each independent direction, in the hybrid that relaxed it and its own magnetic order. Each cell's atoms are relaxed on a coarse k-mesh, and r²SCAN's change of stress on a fine one corrects for that, except in a magnetic or correlated insulator, or where a strain nearly closes r²SCAN's gap. The moduli are Hill's means at 0 K. The DFT code relaxes the crystal and each strained cell's atoms, and gives the stresses. Our own scripts combine them and fit the constants.", "caveats": ["Those differ slightly, which adds to the error of any difference between the runs, and can by itself fail a check."]}, "caution": "Some of these results are doubtful; see the notes after them.", "values": {"bulk_modulus_in_GPa": 42, "shear_modulus_in_GPa": 26, "Young's_modulus_in_GPa": 66}, "structure": {"origin_choice": 2, "cell": {"a": 4.153, "c": 7.33}, "sites": [["Na", "2c", 0.25, 0.25, 0.3611], ["Al", "2a", 0.75, 0.25, 0], ["Ge", "2c", 0.25, 0.25, 0.7875]], "relaxed_in": "r²SCANh", "starting_structure": "a measured one from the Crystallography Open Database"}, "notes_on_the_results": {"notes": ["The DFT code strained the relaxed crystal in r²SCANh. Its stresses are corrected for a coarse k-mesh by runs of r²SCAN. r²SCAN has next to no gap there, so a second coarse mesh checks that correction. With unscreened exchange a metal's shear constants may be further off.", "Elastic constants in GPa (atoms relaxed under strains of about 2%, x along a and y in the plane of a and b): C₁₁ = 106, C₁₂ = 19.1, C₁₃ = 17.8, C₃₃ = 67.9, C₄₄ = 21.5, C₆₆ = 20.4.", "A polycrystal, by Hill's mean: bulk modulus 42.4 GPa, shear modulus 26.5 GPa, Young's modulus 65.7 GPa, Poisson's ratio 0.24.", "With 128 k-points on the coarse mesh in place of 108, the bulk and shear moduli are 42.4 and 26.3 GPa, and single strains' stiffnesses move by up to 3%.", "Held at r²SCANh's lattice and not its own, and with its atoms relaxed, r²SCAN gives a bulk modulus of 42.1 GPa and a shear modulus of 26.6 GPa."], "on_the_method": {"caveats": ["With 128 k-points on the coarse mesh in place of 108, the bulk and shear moduli are 42.4 and 26.3 GPa, and single strains' stiffnesses move by up to 3%."]}}, "run_times": {"this_calculation": ["r²SCAN relaxation in a fixed cell for the elastic constants, 5 runs (6 atoms, 2,560 k-points): from 14 s (3 steps) to 2.6 min (6 steps) on 16 vCPUs (AMD EPYC), summing to 4.7 min.", "r²SCANh relaxation in a fixed cell for the elastic constants, 4 runs (6 atoms, 108 k-points): from 60 s (2 steps) to 3.1 min (5 steps) on 16 vCPUs, summing to 8.7 min.", "r²SCAN single point for the elastic constants, 8 runs (6 atoms): from 8 s (108 k-points) to 9 s (128 k-points) on 4 vCPUs (AMD EPYC), summing to 67 s.", "r²SCAN single point for the elastic constants, 4 runs (6 atoms, 2,560 k-points): 7 to 15 s each on 16 vCPUs (AMD EPYC), summing to 46 s.", "r²SCANh single point for the elastic constants, 4 runs (6 atoms, 128 k-points): 19 to 50 s each on 16 vCPUs, summing to 2.4 min.", "Together these used 4.5 vCPU-hours."]}}